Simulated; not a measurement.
{"material": "Nb₃Te on SiGe(110)", "family": "metallic compounds on silicon and germanium", "design": {"semiconductor": "SiGe", "face": "(110)", "contact": "Nb3Te"}, "name": "Nb₃Te on SiGe(110)", "semiconductor": "SiGe", "semiconductor_face": "(110)", "contact": "Nb3Te", "contact_structure": "relaxed from COD 1523365", "contact_space_group": "Pm-3n", "spin": "none, so any magnetic order is left out", "terminating_element": null, "segregated_element": null, "method": "Periodic cells of alternating semiconductor and contact, each with two interfaces and its own orientation of the contact, which takes the strain. The learned potential PET-MAD chose each cell's endings and arrangement. Our DFT code then relaxed all but the semiconductor's middle in r²SCAN (PAW, 480 eV). A barrier joins r²SCAN's Fermi level to the bulk's HSE06 band edges through the electrostatic potential in that middle, with spin–orbit coupling in the valence edge. It and the interface energy are means of the cell's two interfaces. The interface energy is against the bulk semiconductor and the strained contact, whose strain energy is the learned potential's, at the chemical potentials given, which are in the middle of any range that is left free, and against the pure element for any added atoms. That with no reservoir has each cell at the potentials that favour it least, of those that the two crystals allow. A relaxation has settled once its forces are under 0.12 eV/Å and the next step promises under 0.03 eV, or once they are under 0.35 eV/Å and two steps have gained under 0.03 eV.", "check_against_measurements": {"summary": "This method failed its comparison with measurements on such contacts. Against published barriers of 12 compound contacts on Si and Ge, half of them sputtered nitrides and most with one reading, it was 0.30 eV off (root mean square). The difference between two contacts was 0.36 eV off, which is worse than the 0.26 eV of predicting none, and had the right sign in only 7 of 18 pairs that differ by 0.2 eV or more. Three of the nitrides, including the worst miss, had an amorphous layer at the interface, which the calculation lacks, but it fails without them too. SiGe and interface energies are unchecked. So these values are this method's, and aren't known to be a real contact's.", "properties": {}}, "notes": ["every interface is clean and at 0 K; the search lets the outer 3 to 4 Å of each crystal mix, which for a reactive metal can take up most or all of the contact, as that may be only 11 Å thick", "the search is short and can miss the lowest arrangement, and the barriers have no image lowering or band bending", "the k-mesh is shifted to leave out the zone's centre, so states at a band's very edge aren't sampled; a negative barrier means that the Fermi level lies in the band, and its size is rough", "VASP supplied the band edges' small steps from the k-mesh to the true extrema, and the spin–orbit shift", "SiGe is an ordered crystal, which stands for the alloy with equal parts"], "caution": "Some of these results are doubtful; see the notes after them.", "electron_barrier_eV": 0.63, "hole_barrier_eV": 0.41, "hse06_band_gap_eV": 1.03, "interface_energy_J_per_m2": 0.6, "interface_energy_with_no_reservoir_J_per_m2": 0.7, "values_are": "means over the cells", "cells_without_a_result": 0, "barrier_standard_error_eV": 0.07, "barrier_standard_error_is": "from the 0.14 eV by which such a contact's cells usually scatter", "chemical_potentials_against_the_elements_eV": {"Si": 0.01, "Ge": 0.01, "Nb": -0.15, "Te": -0.48}, "cells": [{"contact_face": "(100)", "contact_strains_percent": [5.2, -0.8], "area_angstrom2": 87.0, "formula": "Ge52Nb45Si53Te13", "electron_barrier_eV": 0.63, "hole_barrier_eV": 0.41, "interface_energy_J_per_m2": 0.61, "k_mesh": [4, 2, 1], "largest_force_eV_per_angstrom": 0.082, "relaxation_settled": true, "thickest_mixed_layer_angstrom": 2.8, "contact_atoms": 58, "contact_atoms_over_3.6_angstrom_from_the_semiconductors": 29, "structure_from_the_learned_potential": {"lattice_angstrom": [[-7.841, 0.0, 0.0], [-3.921, -11.089, 0.0], [-1.058, 1.621, 37.879]], "species": ["Nb", "Nb", "Nb", "Nb", "Te", "Nb", "Te", "Te", "Nb", "Nb", "Nb", "Nb", "Ge", "Nb", "Te", "Nb", "Te", "Nb", "Nb", "Nb", "Nb", "Si", "Si", "Si", "Ge", "Si", "Si", "Ge", "Ge", "Nb", "Ge", "Si", "Si", "Ge", "Ge", "Ge", "Si", "Si", "Si", "Si", "Si", "Ge", "Ge", "Si", "Ge", "Ge", "Si", "Si", "Si", "Si", "Ge", "Ge", "Ge", "Ge", "Si", "Si", "Si", "Si", "Ge", "Ge", "Ge", "Ge", "Si", "Si", "Si", "Si", "Ge", "Ge", "Ge", "Ge", "Si", "Si", "Si", "Si", "Ge", "Ge", "Ge", "Ge", "Si", "Si", "Si", "Si", "Ge", "Ge", "Ge", "Ge", "Si", "Si", "Si", "Si", "Ge", "Ge", "Ge", "Ge", "Si", "Si", "Si", "Si", "Ge", "Ge", "Ge", "Ge", "Ge", "Si", "Ge", "Ge", "Si", "Si", "Si", "Ge", "Ge", "Si", "Ge", "Ge", "Si", "Ge", "Si", "Si", "Ge", "Si", "Ge", "Nb", "Ge", "Ge", "Si", "Nb", "Si", "Nb", "Te", "Nb", "Nb", "Nb", "Nb", "Nb", "Te", "Si", "Nb", "Nb", "Nb", "Te", "Te", "Te", "Nb", "Nb", "Nb", "Nb", "Nb", "Nb", "Nb", "Nb", "Nb", "Nb", "Nb", "Nb", "Te", "Te", "Te", "Nb", "Nb", "Nb", "Nb", "Nb", "Nb"], "cartesian_positions_angstrom": [[-9.467, -10.315, -16.453], [-7.374, -4.789, -16.407], [-3.526, -8.471, -16.47], [-5.474, -6.644, -16.459], [-8.444, -7.554, -16.423], [-3.538, -1.09, -16.323], [-4.516, -3.854, -16.327], [-0.607, -0.177, -16.343], [-1.572, -2.94, -16.269], [-6.52, -9.39, -15.061], [-2.575, -5.726, -14.961], [-6.486, -2.043, -14.772], [-4.566, -7.632, -14.126], [-7.196, -6.809, -13.911], [-8.582, -10.994, -13.848], [-11.377, -10.273, -13.857], [-8.281, -4.169, -13.784], [-9.561, -8.198, -13.81], [-5.318, -4.932, -13.79], [-3.514, -2.929, -13.756], [-1.818, -0.804, -13.703], [-5.602, -9.462, -12.531], [-3.292, -6.175, -12.475], [-5.651, -2.83, -12.028], [-7.574, -1.196, -11.89], [-3.304, -8.628, -11.769], [-1.737, -2.67, -11.694], [-8.179, -7.487, -11.55], [-3.694, -1.388, -11.436], [-5.515, -7.132, -11.433], [-5.845, -4.2, -10.006], [-3.868, -5.601, -9.94], [-7.783, -5.727, -9.91], [-1.853, -4.224, -9.853], [-5.867, -9.627, -9.877], [-9.954, -9.583, -9.769], [-7.85, -0.045, -9.754], [-7.914, -10.884, -9.732], [-5.885, -2.842, -7.938], [-5.836, -8.285, -7.869], [-1.981, -2.805, -7.884], [-3.886, -6.868, -7.852], [-3.953, -1.379, -7.881], [-9.798, -8.275, -7.794], [-7.812, -6.921, -7.821], [-7.846, -1.455, -7.838], [-7.836, -5.532, -5.878], [-3.921, -5.528, -5.87], [-3.917, -0.012, -5.891], [0.001, -0.024, -5.894], [-9.801, -9.716, -5.872], [-5.867, -9.704, -5.901], [-5.874, -4.144, -5.904], [-1.965, -4.15, -5.887], [-5.881, -2.772, -3.921], [-1.96, -2.772, -3.921], [-5.881, -8.317, -3.921], [-9.802, -8.317, -3.921], [-7.841, -6.931, -3.921], [-3.921, -6.931, -3.921], [-3.921, -1.386, -3.921], [-7.841, -1.386, -3.921], [-3.921, 0.0, -1.96], [0.0, 0.0, -1.96], [-3.921, -5.545, -1.96], [-7.841, -5.545, -1.96], [-5.881, -4.158, -1.96], [-1.96, -4.158, -1.96], [-5.881, -9.703, -1.96], [-9.802, -9.703, -1.96], [-5.881, -8.317, 0.0], [-9.802, -8.317, 0.0], [-1.96, -2.772, 0.0], [-5.881, -2.772, 0.0], [-3.921, -1.386, 0.0], [-7.841, -1.386, 0.0], [-3.921, -6.931, 0.0], [-7.841, -6.931, 0.0], [-3.921, -5.545, 1.96], [-7.841, -5.545, 1.96], [0.0, 0.0, 1.96], [-3.921, 0.0, 1.96], [-5.881, -9.703, 1.96], [-9.802, -9.703, 1.96], [-1.96, -4.158, 1.96], [-5.881, -4.158, 1.96], [-1.96, -2.772, 3.921], [-5.881, -2.772, 3.921], [-9.802, -8.317, 3.921], [-5.881, -8.317, 3.921], [-3.921, -6.931, 3.921], [-7.841, -6.931, 3.921], [-7.841, -1.386, 3.921], [-3.921, -1.386, 3.921], [0.006, -0.043, 5.932], [-3.911, -0.019, 5.885], [-7.859, -5.544, 5.892], [-3.938, -5.512, 5.859], [-1.969, -4.141, 5.886], [-5.911, -4.15, 5.877], [-9.796, -9.736, 5.865], [-5.862, -9.717, 5.89], [-3.898, -6.903, 7.786], [-9.788, -8.285, 7.773], [-3.979, -1.408, 7.837], [-7.797, -6.935, 7.854], [-1.981, -2.753, 7.858], [-5.854, -8.306, 7.837], [-5.89, -2.842, 7.892], [-7.849, -1.398, 7.957], [-1.847, -4.243, 9.72], [-4.085, 0.015, 9.76], [-6.066, -9.622, 9.814], [-5.739, -4.3, 9.844], [-3.771, -5.721, 9.889], [-10.063, -9.392, 9.838], [-7.774, -5.661, 9.91], [-4.058, -11.027, 9.916], [-3.206, -7.608, 11.366], [-5.512, -2.519, 11.514], [-3.148, -1.313, 11.547], [-5.962, -0.093, 11.73], [-8.748, -3.192, 11.767], [-8.352, -6.868, 11.944], [-6.492, -8.641, 12.016], [-3.463, -3.995, 12.299], [-0.568, -0.618, 12.34], [-4.457, -8.758, 13.64], [-5.424, -5.791, 13.63], [-6.829, -2.903, 13.726], [-6.526, -10.682, 13.733], [-2.573, -6.827, 13.819], [-4.49, -1.476, 13.872], [-8.642, -4.854, 13.842], [-9.399, -9.604, 13.894], [-1.814, -2.271, 14.091], [-7.374, -7.727, 14.649], [-7.603, -0.422, 14.866], [-3.583, -4.062, 15.002], [-5.606, -2.234, 16.37], [-5.557, -9.636, 16.258], [-9.478, -5.931, 16.343], [-2.637, -1.313, 16.412], [-10.499, -8.706, 16.364], [-6.58, -5.014, 16.24], [-8.47, -10.548, 16.379], [-4.58, -6.868, 16.253], [-8.519, -3.12, 16.361], [-3.598, -4.07, 17.636], [-7.539, -0.37, 17.627], [-7.501, -7.797, 17.45], [-4.56, -1.314, 18.975], [-4.583, -8.717, 18.886], [-8.48, -5.007, 18.892], [-1.643, -2.212, 18.979], [-9.483, -9.637, 18.929], [-5.584, -5.935, 18.822], [-6.554, -3.143, 18.935], [-6.565, -10.53, 18.937], [-2.656, -6.849, 18.881], [-3.621, -4.074, 20.243], [-7.52, -0.382, 20.354], [-7.516, -7.78, 20.155]]}, "structure_relaxed_in_r2scan": {"lattice_angstrom": [[-7.841, 0.0, 0.0], [-3.921, -11.089, 0.0], [-1.08, 1.647, 37.85]], "species": ["Nb", "Nb", "Nb", "Nb", "Te", "Nb", "Te", "Te", "Nb", "Nb", "Nb", "Nb", "Ge", "Nb", "Te", "Nb", "Te", "Nb", "Nb", "Nb", "Nb", "Si", "Si", "Si", "Ge", "Si", "Si", "Ge", "Ge", "Nb", "Ge", "Si", "Si", "Ge", "Ge", "Ge", "Si", "Si", "Si", "Si", "Si", "Ge", "Ge", "Si", "Ge", "Ge", "Si", "Si", "Si", "Si", "Ge", "Ge", "Ge", "Ge", "Si", "Si", "Si", "Si", "Ge", "Ge", "Ge", "Ge", "Si", "Si", "Si", "Si", "Ge", "Ge", "Ge", "Ge", "Si", "Si", "Si", "Si", "Ge", "Ge", "Ge", "Ge", "Si", "Si", "Si", "Si", "Ge", "Ge", "Ge", "Ge", "Si", "Si", "Si", "Si", "Ge", "Ge", "Ge", "Ge", "Si", "Si", "Si", "Si", "Ge", "Ge", "Ge", "Ge", "Ge", "Si", "Ge", "Ge", "Si", "Si", "Si", "Ge", "Ge", "Si", "Ge", "Ge", "Si", "Ge", "Si", "Si", "Ge", "Si", "Ge", "Nb", "Ge", "Ge", "Si", "Nb", "Si", "Nb", "Te", "Nb", "Nb", "Nb", "Nb", "Nb", "Te", "Si", "Nb", "Nb", "Nb", "Te", "Te", "Te", "Nb", "Nb", "Nb", "Nb", "Nb", "Nb", "Nb", "Nb", "Nb", "Nb", "Nb", "Nb", "Te", "Te", "Te", "Nb", "Nb", "Nb", "Nb", "Nb", "Nb"], "cartesian_positions_angstrom": [[-9.44, -10.33, -16.472], [-7.363, -4.778, -16.404], [-3.489, -8.472, -16.502], [-5.461, -6.669, -16.447], [-8.414, -7.551, -16.403], [-3.503, -1.092, -16.348], [-4.513, -3.869, -16.311], [-0.58, -0.177, -16.372], [-1.574, -2.958, -16.23], [-6.45, -9.383, -15.077], [-2.519, -5.749, -14.895], [-6.546, -2.037, -14.77], [-4.459, -7.658, -14.168], [-7.097, -6.893, -13.866], [-8.547, -11.067, -13.904], [-11.347, -10.287, -13.844], [-8.183, -4.219, -13.782], [-9.551, -8.241, -13.803], [-5.249, -4.98, -13.774], [-3.573, -2.85, -13.805], [-1.803, -0.814, -13.732], [-5.601, -9.42, -12.556], [-3.24, -6.256, -12.401], [-5.66, -2.902, -12.013], [-7.565, -1.225, -11.922], [-3.305, -8.648, -11.76], [-1.775, -2.698, -11.762], [-8.162, -7.456, -11.518], [-3.735, -1.455, -11.389], [-5.481, -7.118, -11.406], [-5.838, -4.204, -9.948], [-3.835, -5.582, -9.924], [-7.831, -5.69, -9.89], [-1.874, -4.16, -9.854], [-5.889, -9.617, -9.911], [-9.961, -9.575, -9.779], [-7.856, -0.044, -9.78], [-7.929, -10.886, -9.744], [-5.896, -2.825, -7.899], [-5.837, -8.285, -7.872], [-1.998, -2.782, -7.865], [-3.888, -6.859, -7.85], [-3.964, -1.365, -7.879], [-9.807, -8.273, -7.797], [-7.821, -6.92, -7.825], [-7.864, -1.439, -7.849], [-7.843, -5.532, -5.876], [-3.931, -5.527, -5.865], [-3.927, -0.004, -5.888], [0.0, -0.018, -5.897], [-9.81, -9.707, -5.877], [-5.872, -9.703, -5.907], [-5.884, -4.146, -5.889], [-1.976, -4.151, -5.886], [-5.881, -2.772, -3.921], [-1.96, -2.772, -3.921], [-5.881, -8.317, -3.921], [-9.802, -8.317, -3.921], [-7.841, -6.931, -3.921], [-3.921, -6.931, -3.921], [-3.921, -1.386, -3.921], [-7.841, -1.386, -3.921], [-3.921, 0.0, -1.96], [0.0, 0.0, -1.96], [-3.921, -5.545, -1.96], [-7.841, -5.545, -1.96], [-5.881, -4.158, -1.96], [-1.96, -4.158, -1.96], [-5.881, -9.703, -1.96], [-9.802, -9.703, -1.96], [-5.881, -8.317, 0.0], [-9.802, -8.317, 0.0], [-1.96, -2.772, 0.0], [-5.881, -2.772, 0.0], [-3.921, -1.386, 0.0], [-7.841, -1.386, 0.0], [-3.921, -6.931, 0.0], [-7.841, -6.931, 0.0], [-3.921, -5.545, 1.96], [-7.841, -5.545, 1.96], [0.0, 0.0, 1.96], [-3.921, 0.0, 1.96], [-5.881, -9.703, 1.96], [-9.802, -9.703, 1.96], [-1.96, -4.158, 1.96], [-5.881, -4.158, 1.96], [-1.96, -2.772, 3.921], [-5.881, -2.772, 3.921], [-9.802, -8.317, 3.921], [-5.881, -8.317, 3.921], [-3.921, -6.931, 3.921], [-7.841, -6.931, 3.921], [-7.841, -1.386, 3.921], [-3.921, -1.386, 3.921], [0.016, -0.035, 5.925], [-3.913, -0.014, 5.88], [-7.848, -5.546, 5.886], [-3.927, -5.517, 5.86], [-1.957, -4.148, 5.878], [-5.905, -4.157, 5.877], [-9.793, -9.725, 5.877], [-5.858, -9.721, 5.887], [-3.884, -6.921, 7.787], [-9.767, -8.309, 7.812], [-3.975, -1.413, 7.825], [-7.788, -6.939, 7.845], [-1.972, -2.74, 7.824], [-5.849, -8.316, 7.833], [-5.896, -2.832, 7.874], [-7.85, -1.377, 7.959], [-1.811, -4.23, 9.676], [-4.038, -0.04, 9.769], [-6.047, -9.637, 9.818], [-5.731, -4.293, 9.825], [-3.744, -5.692, 9.861], [-10.018, -9.368, 9.933], [-7.758, -5.677, 9.9], [-4.02, -11.017, 9.917], [-3.183, -7.539, 11.367], [-5.54, -2.547, 11.494], [-3.172, -1.321, 11.594], [-5.931, -0.116, 11.765], [-8.79, -3.163, 11.742], [-8.334, -6.893, 11.937], [-6.459, -8.637, 12.003], [-3.473, -3.995, 12.271], [-0.587, -0.674, 12.294], [-4.447, -8.744, 13.664], [-5.459, -5.802, 13.649], [-6.871, -2.878, 13.708], [-6.557, -10.676, 13.714], [-2.582, -6.782, 13.813], [-4.507, -1.481, 13.863], [-8.614, -4.834, 13.824], [-9.418, -9.544, 13.864], [-1.808, -2.24, 14.132], [-7.433, -7.659, 14.699], [-7.608, -0.393, 14.834], [-3.58, -4.066, 14.978], [-5.613, -2.207, 16.374], [-5.576, -9.607, 16.237], [-9.475, -5.912, 16.347], [-2.66, -1.307, 16.413], [-10.515, -8.674, 16.324], [-6.586, -4.986, 16.236], [-8.484, -10.527, 16.336], [-4.586, -6.812, 16.248], [-8.51, -3.095, 16.351], [-3.595, -4.024, 17.63], [-7.573, -0.353, 17.599], [-7.517, -7.776, 17.463], [-4.574, -1.296, 18.968], [-4.596, -8.698, 18.845], [-8.501, -4.987, 18.886], [-1.652, -2.189, 18.975], [-9.503, -9.62, 18.88], [-5.589, -5.91, 18.812], [-6.556, -3.116, 18.927], [-6.568, -10.509, 18.904], [-2.651, -6.831, 18.863], [-3.64, -4.065, 20.245], [-7.531, -0.357, 20.303], [-7.526, -7.769, 20.127]]}}, {"contact_face": "(210)", "contact_strains_percent": [5.2, -0.1], "area_angstrom2": 65.2, "formula": "Ge42Nb31Si43Te9", "electron_barrier_eV": 0.65, "hole_barrier_eV": 0.38, "interface_energy_J_per_m2": 0.59, "k_mesh": [6, 2, 1], "largest_force_eV_per_angstrom": 0.08, "relaxation_settled": true, "thickest_mixed_layer_angstrom": 1.4, "contact_atoms": 40, "contact_atoms_over_3.6_angstrom_from_the_semiconductors": 23, "structure_from_the_learned_potential": {"lattice_angstrom": [[0.0, 5.545, 0.0], [-11.762, 0.0, 0.0], [-1.782, -2.466, 39.256]], "species": ["Nb", "Nb", "Nb", "Te", "Nb", "Nb", "Te", "Nb", "Te", "Nb", "Nb", "Nb", "Nb", "Nb", "Si", "Si", "Si", "Ge", "Ge", "Si", "Ge", "Ge", "Ge", "Si", "Si", "Ge", "Si", "Si", "Si", "Si", "Ge", "Ge", "Ge", "Si", "Si", "Si", "Ge", "Ge", "Ge", "Si", "Si", "Si", "Ge", "Ge", "Ge", "Si", "Si", "Si", "Ge", "Ge", "Ge", "Si", "Si", "Si", "Ge", "Ge", "Ge", "Si", "Si", "Si", "Ge", "Ge", "Ge", "Si", "Si", "Si", "Ge", "Ge", "Ge", "Si", "Si", "Si", "Ge", "Ge", "Ge", "Ge", "Ge", "Si", "Si", "Si", "Ge", "Ge", "Si", "Ge", "Si", "Ge", "Si", "Si", "Ge", "Ge", "Si", "Si", "Ge", "Ge", "Ge", "Si", "Nb", "Ge", "Si", "Si", "Nb", "Nb", "Nb", "Nb", "Te", "Nb", "Nb", "Te", "Nb", "Nb", "Te", "Nb", "Nb", "Nb", "Nb", "Te", "Nb", "Nb", "Te", "Nb", "Nb", "Nb", "Nb", "Te", "Nb"], "cartesian_positions_angstrom": [[-0.26, 4.883, -16.439], [-3.248, 0.786, -16.4], [-0.272, 2.102, -16.421], [-6.172, 0.921, -16.392], [-9.13, 0.871, -16.33], [-4.964, 3.599, -15.819], [-9.602, 3.736, -15.365], [-2.62, 3.407, -14.536], [-1.453, 0.629, -14.156], [-7.24, 5.15, -14.134], [-4.479, 0.723, -13.977], [-7.534, 2.381, -13.984], [-10.346, 0.567, -13.833], [-0.028, 3.111, -13.711], [-5.194, 3.387, -13.245], [-6.151, 1.347, -12.188], [-9.745, 2.337, -11.98], [-8.439, 4.478, -11.952], [-3.641, 4.691, -11.92], [-1.795, 3.134, -11.858], [-11.136, 4.532, -11.722], [-1.931, 1.52, -9.932], [-5.94, 1.221, -9.806], [-7.928, 5.43, -9.763], [-3.872, 5.598, -9.753], [-9.743, 1.45, -9.727], [-11.709, 0.116, -9.728], [-5.886, 2.762, -7.93], [-1.929, 2.767, -7.871], [-9.812, 2.804, -7.797], [-3.887, 4.132, -7.862], [-0.007, 4.195, -7.821], [-7.851, 4.124, -7.792], [-0.008, 0.011, -5.86], [-7.826, 0.016, -5.875], [-3.923, -0.014, -5.897], [-1.963, 1.388, -5.894], [-9.805, 1.382, -5.871], [-5.864, 1.404, -5.918], [-9.802, 2.772, -3.921], [-5.881, 2.772, -3.921], [-1.96, 2.772, -3.921], [0.0, 4.158, -3.921], [-7.841, 4.158, -3.921], [-3.921, 4.158, -3.921], [-7.841, 0.0, -1.96], [-3.921, 0.0, -1.96], [0.0, 0.0, -1.96], [-9.802, 1.386, -1.96], [-5.881, 1.386, -1.96], [-1.96, 1.386, -1.96], [-5.881, 2.772, 0.0], [-1.96, 2.772, 0.0], [-9.802, 2.772, 0.0], [-7.841, 4.158, 0.0], [-3.921, 4.158, 0.0], [0.0, 4.158, 0.0], [-3.921, 0.0, 1.96], [0.0, 0.0, 1.96], [-7.841, 0.0, 1.96], [-5.881, 1.386, 1.96], [-1.96, 1.386, 1.96], [-9.802, 1.386, 1.96], [-1.96, 2.772, 3.921], [-9.802, 2.772, 3.921], [-5.881, 2.772, 3.921], [-3.921, 4.158, 3.921], [0.0, 4.158, 3.921], [-7.841, 4.158, 3.921], [0.009, 0.005, 5.872], [-7.847, -0.021, 5.923], [-3.933, -0.004, 5.884], [-1.959, 1.378, 5.867], [-9.789, 1.387, 5.889], [-5.9, 1.386, 5.886], [-3.932, 4.117, 7.825], [-11.73, 4.166, 7.827], [-1.938, 2.77, 7.815], [-5.926, 2.772, 7.852], [-9.796, 2.764, 7.861], [-7.873, 4.185, 7.948], [-1.93, 1.285, 9.694], [-3.93, 5.543, 9.741], [-5.944, 1.302, 9.749], [-11.68, 5.549, 9.791], [-9.771, 1.494, 9.889], [-7.924, 5.514, 10.004], [-1.948, 2.709, 11.559], [-3.874, 4.072, 11.589], [-0.038, 4.097, 11.691], [-5.798, 2.602, 11.719], [-9.766, 2.806, 11.96], [-8.123, 4.594, 12.318], [-4.849, 1.293, 13.543], [-9.497, 0.968, 13.587], [-0.883, 5.242, 13.633], [-5.766, 4.238, 13.65], [-2.008, 1.951, 13.824], [-3.172, 4.422, 14.006], [-6.875, 0.927, 15.008], [-11.62, 1.172, 15.428], [-1.364, 3.814, 15.782], [-7.241, 3.867, 15.839], [-4.362, 2.589, 15.843], [-10.213, 3.828, 15.853], [-4.493, 5.379, 16.012], [-9.123, 1.081, 16.42], [-2.118, 1.058, 17.118], [-6.758, 1.123, 17.62], [-2.62, 3.857, 18.183], [-5.568, 3.85, 18.216], [-11.452, 5.257, 18.172], [-11.462, 2.499, 18.196], [-8.497, 3.88, 18.194], [-4.437, 1.12, 18.846], [-9.103, 1.114, 19.33], [-2.055, 1.094, 19.971], [-9.697, 3.9, 20.534], [-0.856, 3.868, 20.515], [-6.745, 5.272, 20.528], [-6.757, 2.507, 20.555], [-3.808, 3.866, 20.558], [-11.448, 1.11, 21.062], [-4.402, 1.084, 21.757], [-9.07, 1.174, 22.23]]}, "structure_relaxed_in_r2scan": {"lattice_angstrom": [[0.0, 5.545, 0.0], [-11.762, 0.0, 0.0], [-1.753, -2.439, 39.249]], "species": ["Nb", "Nb", "Nb", "Te", "Nb", "Nb", "Te", "Nb", "Te", "Nb", "Nb", "Nb", "Nb", "Nb", "Si", "Si", "Si", "Ge", "Ge", "Si", "Ge", "Ge", "Ge", "Si", "Si", "Ge", "Si", "Si", "Si", "Si", "Ge", "Ge", "Ge", "Si", "Si", "Si", "Ge", "Ge", "Ge", "Si", "Si", "Si", "Ge", "Ge", "Ge", "Si", "Si", "Si", "Ge", "Ge", "Ge", "Si", "Si", "Si", "Ge", "Ge", "Ge", "Si", "Si", "Si", "Ge", "Ge", "Ge", "Si", "Si", "Si", "Ge", "Ge", "Ge", "Si", "Si", "Si", "Ge", "Ge", "Ge", "Ge", "Ge", "Si", "Si", "Si", "Ge", "Ge", "Si", "Ge", "Si", "Ge", "Si", "Si", "Ge", "Ge", "Si", "Si", "Ge", "Ge", "Ge", "Si", "Nb", "Ge", "Si", "Si", "Nb", "Nb", "Nb", "Nb", "Te", "Nb", "Nb", "Te", "Nb", "Nb", "Te", "Nb", "Nb", "Nb", "Nb", "Te", "Nb", "Nb", "Te", "Nb", "Nb", "Nb", "Nb", "Te", "Nb"], "cartesian_positions_angstrom": [[-0.273, 4.86, -16.43], [-3.229, 0.735, -16.407], [-0.27, 2.093, -16.439], [-6.152, 0.917, -16.381], [-9.133, 0.872, -16.347], [-4.945, 3.564, -15.8], [-9.61, 3.741, -15.345], [-2.616, 3.415, -14.563], [-1.494, 0.639, -14.166], [-7.279, 5.174, -14.093], [-4.43, 0.661, -13.95], [-7.485, 2.387, -14.009], [-10.369, 0.606, -13.867], [-0.044, 3.087, -13.662], [-5.136, 3.319, -13.237], [-6.095, 1.345, -12.174], [-9.723, 2.342, -11.972], [-8.392, 4.48, -11.914], [-3.674, 4.658, -11.882], [-1.791, 3.123, -11.819], [-11.038, 4.554, -11.737], [-1.95, 1.506, -9.928], [-5.958, 1.244, -9.795], [-7.94, 5.445, -9.723], [-3.904, 5.589, -9.726], [-9.757, 1.465, -9.723], [-11.715, 0.106, -9.735], [-5.896, 2.778, -7.912], [-1.933, 2.766, -7.864], [-9.818, 2.813, -7.78], [-3.893, 4.135, -7.84], [-0.015, 4.196, -7.824], [-7.86, 4.131, -7.769], [-0.012, 0.008, -5.86], [-7.829, 0.023, -5.864], [-3.923, -0.009, -5.884], [-1.964, 1.387, -5.89], [-9.814, 1.38, -5.867], [-5.867, 1.404, -5.914], [-9.802, 2.772, -3.921], [-5.881, 2.772, -3.921], [-1.96, 2.772, -3.921], [0.0, 4.158, -3.921], [-7.841, 4.158, -3.921], [-3.921, 4.158, -3.921], [-7.841, 0.0, -1.96], [-3.921, 0.0, -1.96], [0.0, 0.0, -1.96], [-9.802, 1.386, -1.96], [-5.881, 1.386, -1.96], [-1.96, 1.386, -1.96], [-5.881, 2.772, 0.0], [-1.96, 2.772, 0.0], [-9.802, 2.772, 0.0], [-7.841, 4.158, 0.0], [-3.921, 4.158, 0.0], [0.0, 4.158, 0.0], [-3.921, 0.0, 1.96], [0.0, 0.0, 1.96], [-7.841, 0.0, 1.96], [-5.881, 1.386, 1.96], [-1.96, 1.386, 1.96], [-9.802, 1.386, 1.96], [-1.96, 2.772, 3.921], [-9.802, 2.772, 3.921], [-5.881, 2.772, 3.921], [-3.921, 4.158, 3.921], [0.0, 4.158, 3.921], [-7.841, 4.158, 3.921], [0.003, 0.008, 5.866], [-7.85, -0.013, 5.911], [-3.934, 0.0, 5.878], [-1.964, 1.381, 5.865], [-9.795, 1.387, 5.882], [-5.902, 1.384, 5.878], [-3.942, 4.125, 7.818], [-11.738, 4.16, 7.809], [-1.946, 2.78, 7.806], [-5.928, 2.779, 7.83], [-9.8, 2.768, 7.843], [-7.873, 4.186, 7.925], [-1.925, 1.289, 9.674], [-3.934, 5.57, 9.721], [-5.948, 1.333, 9.738], [-11.692, 5.531, 9.766], [-9.791, 1.477, 9.86], [-7.924, 5.517, 9.976], [-1.968, 2.678, 11.557], [-3.844, 4.102, 11.57], [-0.049, 4.082, 11.666], [-5.831, 2.683, 11.678], [-9.774, 2.776, 11.938], [-8.117, 4.575, 12.28], [-4.992, 1.373, 13.523], [-9.565, 0.93, 13.561], [-0.805, 5.262, 13.612], [-5.707, 4.285, 13.62], [-2.076, 1.926, 13.825], [-3.092, 4.494, 13.948], [-6.862, 0.806, 14.988], [-11.626, 1.243, 15.394], [-1.276, 3.77, 15.748], [-7.177, 3.829, 15.831], [-4.354, 2.569, 15.861], [-10.122, 3.722, 15.853], [-4.406, 5.318, 15.984], [-9.07, 1.01, 16.366], [-2.074, 1.075, 17.098], [-6.729, 1.093, 17.6], [-2.603, 3.873, 18.164], [-5.568, 3.884, 18.221], [-11.407, 5.234, 18.157], [-11.414, 2.485, 18.19], [-8.469, 3.879, 18.195], [-4.391, 1.14, 18.832], [-9.074, 1.108, 19.314], [-2.026, 1.071, 19.939], [-9.668, 3.885, 20.538], [-0.835, 3.856, 20.497], [-6.723, 5.284, 20.53], [-6.732, 2.515, 20.546], [-3.778, 3.835, 20.542], [-11.408, 1.108, 21.08], [-4.376, 1.064, 21.729], [-9.057, 1.193, 22.225]]}}, {"contact_face": "(100)", "contact_strains_percent": [5.2, -0.8], "area_angstrom2": 87.0, "formula": "Ge49Nb56Si50Te18", "electron_barrier_eV": 0.67, "hole_barrier_eV": 0.36, "interface_energy_J_per_m2": 0.72, "rough_electron_barriers_at_the_semiconductors_upper_and_lower_faces_from_the_field_in_its_middle_eV": [0.62, 0.73], "depth_of_the_deepest_atom_whose_bonding_differs_from_the_bulks_angstrom": 4.0, "k_mesh": [6, 2, 1], "largest_force_eV_per_angstrom": 0.114, "relaxation_settled": true, "thickest_mixed_layer_angstrom": 1.6, "contact_atoms": 74, "contact_atoms_over_3.6_angstrom_from_the_semiconductors": 50, "structure_from_the_learned_potential": {"lattice_angstrom": [[0.0, 5.545, 0.0], [-15.682, 0.0, 0.0], [4.711, 2.417, 39.963]], "species": ["Nb", "Nb", "Nb", "Nb", "Nb", "Te", "Nb", "Nb", "Nb", "Nb", "Te", "Te", "Nb", "Nb", "Nb", "Ge", "Si", "Si", "Si", "Ge", "Ge", "Si", "Ge", "Ge", "Si", "Si", "Ge", "Nb", "Ge", "Si", "Si", "Si", "Ge", "Si", "Ge", "Ge", "Si", "Si", "Si", "Si", "Ge", "Ge", "Ge", "Ge", "Si", "Si", "Si", "Si", "Ge", "Ge", "Ge", "Ge", "Si", "Si", "Si", "Si", "Ge", "Ge", "Ge", "Ge", "Si", "Si", "Si", "Si", "Ge", "Ge", "Ge", "Ge", "Si", "Si", "Si", "Si", "Ge", "Ge", "Ge", "Ge", "Si", "Si", "Si", "Si", "Ge", "Ge", "Ge", "Ge", "Si", "Si", "Si", "Si", "Ge", "Ge", "Ge", "Ge", "Si", "Si", "Ge", "Ge", "Si", "Si", "Ge", "Ge", "Ge", "Ge", "Si", "Ge", "Si", "Ge", "Si", "Si", "Ge", "Si", "Si", "Si", "Ge", "Ge", "Si", "Nb", "Te", "Nb", "Nb", "Te", "Te", "Nb", "Nb", "Nb", "Nb", "Nb", "Nb", "Nb", "Nb", "Nb", "Te", "Nb", "Nb", "Nb", "Te", "Te", "Nb", "Nb", "Nb", "Nb", "Te", "Te", "Te", "Nb", "Nb", "Nb", "Nb", "Nb", "Nb", "Nb", "Nb", "Nb", "Te", "Te", "Te", "Nb", "Nb", "Nb", "Nb", "Nb", "Nb", "Nb", "Nb", "Nb", "Te", "Te", "Te", "Nb", "Nb", "Nb", "Nb", "Nb", "Nb"], "cartesian_positions_angstrom": [[-12.282, 3.582, -14.647], [-7.046, 3.624, -14.581], [-1.818, 3.556, -14.622], [-14.898, 2.07, -13.53], [-9.664, 4.941, -13.435], [-1.824, 0.742, -13.468], [-4.417, 2.271, -13.425], [-9.659, 2.216, -13.329], [-14.82, 4.877, -13.364], [-4.466, 5.048, -13.316], [-12.228, 0.827, -13.36], [-7.072, 0.859, -13.281], [-12.249, 3.562, -11.92], [-7.06, 3.768, -11.875], [-2.013, 3.178, -11.883], [-15.026, 3.205, -11.224], [-15.037, 0.778, -11.145], [-9.614, 3.604, -11.098], [-4.1, 1.2, -11.052], [-4.37, 4.054, -10.822], [-12.967, 1.777, -9.982], [-11.205, 5.132, -10.048], [-6.167, 1.913, -9.987], [-9.555, 1.346, -10.013], [-0.942, 4.829, -10.028], [-7.608, 5.412, -9.932], [-1.985, 1.443, -9.843], [-13.712, 4.708, -9.689], [-3.948, 4.137, -8.054], [-9.727, 2.736, -7.942], [-13.62, 2.761, -7.827], [-2.007, 2.699, -7.814], [-7.802, 4.216, -7.824], [-5.896, 2.779, -7.784], [-11.649, 4.185, -7.772], [-0.039, 4.11, -7.809], [-11.704, 0.039, -5.859], [-7.846, 0.007, -5.861], [-3.94, -0.069, -5.977], [-0.024, 0.0, -5.892], [-13.714, 1.36, -5.872], [-9.761, 1.426, -5.898], [-5.873, 1.358, -5.871], [-2.005, 1.346, -5.852], [-9.802, 2.772, -3.921], [-5.881, 2.772, -3.921], [-1.96, 2.772, -3.921], [-13.722, 2.772, -3.921], [-11.762, 4.158, -3.921], [-7.841, 4.158, -3.921], [-3.921, 4.158, -3.921], [0.0, 4.158, -3.921], [-7.841, 0.0, -1.96], [-3.921, 0.0, -1.96], [0.0, 0.0, -1.96], [-11.762, 0.0, -1.96], [-9.802, 1.386, -1.96], [-5.881, 1.386, -1.96], [-1.96, 1.386, -1.96], [-13.722, 1.386, -1.96], [-5.881, 2.772, 0.0], [-1.96, 2.772, 0.0], [-13.722, 2.772, 0.0], [-9.802, 2.772, 0.0], [-7.841, 4.158, 0.0], [-3.921, 4.158, 0.0], [0.0, 4.158, 0.0], [-11.762, 4.158, 0.0], [-3.921, 0.0, 1.96], [0.0, 0.0, 1.96], [-11.762, 0.0, 1.96], [-7.841, 0.0, 1.96], [-5.881, 1.386, 1.96], [-1.96, 1.386, 1.96], [-13.722, 1.386, 1.96], [-9.802, 1.386, 1.96], [-1.96, 2.772, 3.921], [-13.722, 2.772, 3.921], [-9.802, 2.772, 3.921], [-5.881, 2.772, 3.921], [-3.921, 4.158, 3.921], [0.0, 4.158, 3.921], [-11.762, 4.158, 3.921], [-7.841, 4.158, 3.921], [-0.014, 0.031, 5.854], [-11.761, -0.02, 5.94], [-7.838, -0.05, 5.91], [-3.924, 0.002, 5.902], [-1.972, 1.394, 5.848], [-13.722, 1.394, 5.914], [-9.782, 1.344, 5.853], [-5.894, 1.366, 5.86], [-1.985, 2.807, 7.778], [-5.853, 2.751, 7.802], [-0.032, 4.259, 7.83], [-11.736, 4.073, 7.888], [-13.773, 2.831, 7.862], [-9.793, 2.66, 7.838], [-3.936, 4.186, 7.877], [-7.828, 4.136, 7.918], [-2.148, 1.361, 9.662], [-5.714, 1.448, 9.786], [-7.727, 0.133, 9.836], [-9.814, 1.285, 9.826], [-0.078, 0.062, 9.87], [-14.185, 1.877, 10.009], [-4.085, 5.202, 10.095], [-11.219, 4.858, 10.107], [-15.387, 3.669, 11.3], [-5.122, 3.29, 11.305], [-2.43, 3.118, 11.367], [-10.232, 3.083, 11.377], [-7.588, 4.25, 11.709], [-12.853, 4.92, 11.897], [-12.756, 1.849, 11.982], [-2.27, 0.209, 12.082], [-4.87, 0.457, 13.533], [-3.654, 3.182, 13.634], [-1.058, 3.301, 13.648], [-10.062, 0.451, 13.62], [-15.531, 0.6, 13.655], [-14.134, 3.369, 13.709], [-8.892, 3.206, 13.721], [-6.223, 3.229, 13.738], [-11.48, 3.265, 13.717], [-12.807, 0.555, 14.573], [-7.472, 0.426, 14.747], [-2.374, 0.421, 14.878], [-4.958, 4.602, 16.186], [-4.952, 1.812, 16.198], [-2.344, 3.223, 16.227], [-15.42, 4.654, 16.207], [-10.165, 4.617, 16.193], [-10.195, 1.836, 16.202], [-7.57, 3.194, 16.251], [-12.8, 3.263, 16.238], [-15.41, 1.878, 16.229], [-12.798, 0.489, 17.362], [-7.563, 0.431, 17.405], [-2.334, 0.453, 17.484], [-10.186, 0.45, 18.774], [-4.957, 0.447, 18.794], [-15.398, 0.471, 18.8], [-11.474, 3.231, 18.794], [-6.243, 3.218, 18.809], [-1.023, 3.242, 18.812], [-14.119, 3.249, 18.803], [-8.889, 3.223, 18.803], [-3.656, 3.227, 18.816], [-12.79, 0.467, 20.059], [-7.567, 0.447, 20.082], [-2.339, 0.464, 20.123], [-12.798, 3.239, 21.375], [-7.564, 3.222, 21.396], [-2.341, 3.238, 21.421], [-10.18, 1.838, 21.366], [-4.949, 1.84, 21.404], [-15.413, 1.858, 21.396], [-10.177, 4.61, 21.377], [-4.95, 4.614, 21.398], [-15.415, 4.633, 21.406], [-12.804, 0.46, 22.683], [-7.556, 0.446, 22.691], [-2.338, 0.467, 22.727], [-10.185, 0.464, 23.96], [-4.947, 0.435, 24.006], [-15.408, 0.519, 24.01], [-11.48, 3.216, 23.945], [-6.248, 3.224, 24.003], [-1.038, 3.257, 24.032], [-14.122, 3.275, 23.963], [-8.872, 3.2, 23.989], [-3.646, 3.229, 24.036]]}, "structure_relaxed_in_r2scan": {"lattice_angstrom": [[0.0, 5.545, 0.0], [-15.682, 0.0, 0.0], [4.715, 2.49, 39.939]], "species": ["Nb", "Nb", "Nb", "Nb", "Nb", "Te", "Nb", "Nb", "Nb", "Nb", "Te", "Te", "Nb", "Nb", "Nb", "Ge", "Si", "Si", "Si", "Ge", "Ge", "Si", "Ge", "Ge", "Si", "Si", "Ge", "Nb", "Ge", "Si", "Si", "Si", "Ge", "Si", "Ge", "Ge", "Si", "Si", "Si", "Si", "Ge", "Ge", "Ge", "Ge", "Si", "Si", "Si", "Si", "Ge", "Ge", "Ge", "Ge", "Si", "Si", "Si", "Si", "Ge", "Ge", "Ge", "Ge", "Si", "Si", "Si", "Si", "Ge", "Ge", "Ge", "Ge", "Si", "Si", "Si", "Si", "Ge", "Ge", "Ge", "Ge", "Si", "Si", "Si", "Si", "Ge", "Ge", "Ge", "Ge", "Si", "Si", "Si", "Si", "Ge", "Ge", "Ge", "Ge", "Si", "Si", "Ge", "Ge", "Si", "Si", "Ge", "Ge", "Ge", "Ge", "Si", "Ge", "Si", "Ge", "Si", "Si", "Ge", "Si", "Si", "Si", "Ge", "Ge", "Si", "Nb", "Te", "Nb", "Nb", "Te", "Te", "Nb", "Nb", "Nb", "Nb", "Nb", "Nb", "Nb", "Nb", "Nb", "Te", "Nb", "Nb", "Nb", "Te", "Te", "Nb", "Nb", "Nb", "Nb", "Te", "Te", "Te", "Nb", "Nb", "Nb", "Nb", "Nb", "Nb", "Nb", "Nb", "Nb", "Te", "Te", "Te", "Nb", "Nb", "Nb", "Nb", "Nb", "Nb", "Nb", "Nb", "Nb", "Te", "Te", "Te", "Nb", "Nb", "Nb", "Nb", "Nb", "Nb"], "cartesian_positions_angstrom": [[-12.283, 3.514, -14.635], [-7.03, 3.551, -14.582], [-1.818, 3.52, -14.636], [-14.888, 1.996, -13.521], [-9.664, 4.846, -13.409], [-1.814, 0.706, -13.419], [-4.424, 2.234, -13.392], [-9.664, 2.15, -13.323], [-14.854, 4.789, -13.469], [-4.47, 4.962, -13.304], [-12.229, 0.757, -13.322], [-7.082, 0.816, -13.192], [-12.258, 3.473, -11.836], [-7.03, 3.711, -11.828], [-1.969, 3.16, -11.857], [-14.985, 3.155, -11.218], [-14.889, 0.629, -11.18], [-9.562, 3.612, -11.092], [-4.101, 1.235, -10.998], [-4.29, 4.144, -10.732], [-12.936, 1.698, -9.928], [-11.122, 5.058, -10.016], [-6.171, 1.926, -9.956], [-9.533, 1.322, -10.058], [-0.89, 4.872, -10.03], [-7.567, 5.406, -9.908], [-1.992, 1.48, -9.812], [-13.606, 4.612, -9.614], [-3.959, 4.137, -8.008], [-9.685, 2.693, -7.94], [-13.64, 2.726, -7.813], [-2.013, 2.715, -7.789], [-7.8, 4.227, -7.811], [-5.904, 2.782, -7.765], [-11.612, 4.118, -7.744], [-0.08, 4.153, -7.823], [-11.708, 0.029, -5.866], [-7.848, 0.007, -5.846], [-3.945, -0.046, -5.958], [-0.039, 0.006, -5.88], [-13.728, 1.349, -5.858], [-9.764, 1.414, -5.891], [-5.881, 1.363, -5.859], [-2.013, 1.358, -5.842], [-9.802, 2.772, -3.921], [-5.881, 2.772, -3.921], [-1.96, 2.772, -3.921], [-13.722, 2.772, -3.921], [-11.762, 4.158, -3.921], [-7.841, 4.158, -3.921], [-3.921, 4.158, -3.921], [0.0, 4.158, -3.921], [-7.841, 0.0, -1.96], [-3.921, 0.0, -1.96], [0.0, 0.0, -1.96], [-11.762, 0.0, -1.96], [-9.802, 1.386, -1.96], [-5.881, 1.386, -1.96], [-1.96, 1.386, -1.96], [-13.722, 1.386, -1.96], [-5.881, 2.772, 0.0], [-1.96, 2.772, 0.0], [-13.722, 2.772, 0.0], [-9.802, 2.772, 0.0], [-7.841, 4.158, 0.0], [-3.921, 4.158, 0.0], [0.0, 4.158, 0.0], [-11.762, 4.158, 0.0], [-3.921, 0.0, 1.96], [0.0, 0.0, 1.96], [-11.762, 0.0, 1.96], [-7.841, 0.0, 1.96], [-5.881, 1.386, 1.96], [-1.96, 1.386, 1.96], [-13.722, 1.386, 1.96], [-9.802, 1.386, 1.96], [-1.96, 2.772, 3.921], [-13.722, 2.772, 3.921], [-9.802, 2.772, 3.921], [-5.881, 2.772, 3.921], [-3.921, 4.158, 3.921], [0.0, 4.158, 3.921], [-11.762, 4.158, 3.921], [-7.841, 4.158, 3.921], [-0.01, 0.024, 5.854], [-11.753, -0.011, 5.926], [-7.836, -0.041, 5.898], [-3.925, 0.011, 5.887], [-1.967, 1.384, 5.839], [-13.722, 1.389, 5.906], [-9.776, 1.356, 5.851], [-5.895, 1.374, 5.857], [-1.977, 2.805, 7.746], [-5.844, 2.756, 7.796], [-0.023, 4.245, 7.836], [-11.745, 4.079, 7.866], [-13.762, 2.808, 7.856], [-9.793, 2.678, 7.826], [-3.921, 4.192, 7.86], [-7.821, 4.141, 7.898], [-2.105, 1.415, 9.669], [-5.708, 1.437, 9.78], [-7.74, 0.142, 9.811], [-9.838, 1.309, 9.825], [-0.058, 0.025, 9.878], [-14.18, 1.846, 10.01], [-4.088, 5.161, 10.089], [-11.208, 4.872, 10.077], [-15.431, 3.614, 11.287], [-5.101, 3.277, 11.281], [-2.414, 3.123, 11.377], [-10.163, 3.139, 11.337], [-7.611, 4.16, 11.627], [-12.794, 4.864, 11.931], [-12.757, 1.793, 11.998], [-2.247, 0.235, 11.984], [-4.81, 0.363, 13.49], [-3.668, 3.08, 13.61], [-1.063, 3.272, 13.623], [-10.071, 0.458, 13.599], [-15.518, 0.527, 13.611], [-14.119, 3.306, 13.687], [-8.844, 3.166, 13.681], [-6.233, 3.314, 13.701], [-11.446, 3.233, 13.681], [-12.788, 0.495, 14.543], [-7.467, 0.492, 14.732], [-2.345, 0.443, 14.857], [-4.931, 4.619, 16.164], [-4.938, 1.808, 16.158], [-2.338, 3.218, 16.206], [-15.412, 4.627, 16.178], [-10.166, 4.638, 16.157], [-10.178, 1.862, 16.163], [-7.546, 3.242, 16.239], [-12.786, 3.242, 16.215], [-15.4, 1.845, 16.188], [-12.787, 0.466, 17.344], [-7.551, 0.47, 17.384], [-2.339, 0.452, 17.482], [-10.172, 0.454, 18.736], [-4.962, 0.455, 18.771], [-15.392, 0.476, 18.77], [-11.476, 3.236, 18.766], [-6.243, 3.214, 18.792], [-1.022, 3.246, 18.792], [-14.104, 3.244, 18.769], [-8.871, 3.231, 18.773], [-3.636, 3.229, 18.804], [-12.78, 0.481, 20.024], [-7.564, 0.457, 20.06], [-2.332, 0.461, 20.096], [-12.796, 3.241, 21.343], [-7.553, 3.225, 21.381], [-2.328, 3.255, 21.42], [-10.173, 1.828, 21.341], [-4.939, 1.839, 21.392], [-15.408, 1.848, 21.376], [-10.172, 4.614, 21.343], [-4.941, 4.631, 21.388], [-15.406, 4.646, 21.38], [-12.806, 0.447, 22.676], [-7.55, 0.45, 22.691], [-2.326, 0.485, 22.729], [-10.187, 0.437, 23.908], [-4.941, 0.46, 23.992], [-15.394, 0.517, 23.997], [-11.498, 3.22, 23.924], [-6.25, 3.253, 23.99], [-1.046, 3.244, 24.044], [-14.096, 3.274, 23.962], [-8.847, 3.194, 23.968], [-3.614, 3.234, 24.04]]}}, {"contact_face": "(110)", "contact_strains_percent": [5.2, 5.2], "area_angstrom2": 43.5, "formula": "Ge27Nb24Si28Te6", "electron_barrier_eV": 0.56, "hole_barrier_eV": 0.48, "interface_energy_J_per_m2": 0.48, "rough_electron_barriers_at_the_semiconductors_upper_and_lower_faces_from_the_field_in_its_middle_eV": [0.46, 0.66], "k_mesh": [6, 4, 1], "largest_force_eV_per_angstrom": 0.082, "relaxation_settled": true, "thickest_mixed_layer_angstrom": 2.0, "contact_atoms": 30, "contact_atoms_over_3.6_angstrom_from_the_semiconductors": 17, "structure_from_the_learned_potential": {"lattice_angstrom": [[0.0, 5.545, 0.0], [-7.841, 0.0, 0.0], [-2.822, -1.245, 39.357]], "species": ["Te", "Te", "Nb", "Nb", "Nb", "Nb", "Si", "Nb", "Ge", "Si", "Si", "Ge", "Si", "Ge", "Ge", "Si", "Ge", "Si", "Si", "Si", "Ge", "Ge", "Si", "Si", "Ge", "Ge", "Si", "Si", "Ge", "Ge", "Si", "Si", "Ge", "Ge", "Si", "Si", "Ge", "Ge", "Si", "Si", "Ge", "Ge", "Si", "Si", "Ge", "Ge", "Ge", "Si", "Ge", "Si", "Si", "Ge", "Ge", "Si", "Ge", "Si", "Si", "Ge", "Nb", "Ge", "Si", "Ge", "Si", "Nb", "Nb", "Nb", "Nb", "Nb", "Nb", "Te", "Te", "Nb", "Nb", "Nb", "Nb", "Nb", "Nb", "Te", "Te", "Nb", "Nb", "Nb", "Nb", "Nb", "Nb"], "cartesian_positions_angstrom": [[-1.793, 3.09, -14.691], [-5.539, 0.325, -14.546], [-0.591, 0.289, -13.816], [-6.795, 3.073, -13.586], [-3.537, 4.45, -12.759], [-3.376, 1.646, -12.683], [-0.677, 1.826, -11.805], [-6.248, 0.252, -11.798], [-0.879, 4.238, -11.716], [-5.354, 3.039, -11.488], [-3.937, 5.392, -10.259], [-2.06, 1.367, -9.816], [-0.089, 5.476, -9.768], [-5.758, 1.461, -9.601], [-3.903, 4.229, -8.001], [-1.996, 2.786, -7.892], [0.002, 4.113, -7.81], [-5.824, 2.812, -7.707], [-3.901, -0.028, -5.939], [-0.018, 0.0, -5.882], [-5.862, 1.343, -5.829], [-1.976, 1.404, -5.905], [-1.96, 2.772, -3.921], [-5.881, 2.772, -3.921], [-3.921, 4.158, -3.921], [0.0, 4.158, -3.921], [0.0, 0.0, -1.96], [-3.921, 0.0, -1.96], [-1.96, 1.386, -1.96], [-5.881, 1.386, -1.96], [-5.881, 2.772, 0.0], [-1.96, 2.772, 0.0], [0.0, 4.158, 0.0], [-3.921, 4.158, 0.0], [-3.921, 0.0, 1.96], [0.0, 0.0, 1.96], [-5.881, 1.386, 1.96], [-1.96, 1.386, 1.96], [-1.96, 2.772, 3.921], [-5.881, 2.772, 3.921], [-3.921, 4.158, 3.921], [0.0, 4.158, 3.921], [0.009, -0.013, 5.913], [-3.937, 0.006, 5.867], [-1.95, 1.371, 5.86], [-5.896, 1.396, 5.908], [-3.93, 4.115, 7.783], [-1.934, 2.79, 7.786], [-7.835, 4.189, 7.926], [-5.914, 2.766, 7.91], [-3.936, 0.055, 9.637], [-1.963, 1.377, 9.683], [-5.884, 1.417, 9.897], [-0.026, 5.537, 9.973], [-3.856, 4.336, 11.626], [-2.094, 2.687, 11.643], [-0.313, 4.243, 11.986], [-6.052, 2.98, 12.263], [-5.934, 0.294, 12.516], [-3.227, 1.475, 13.362], [-2.166, 4.752, 13.576], [-0.377, 1.841, 14.237], [-4.735, 4.598, 14.457], [-7.515, 4.673, 14.626], [-5.421, 1.773, 14.798], [-2.655, 3.256, 15.68], [-2.574, 0.484, 15.804], [-7.434, 1.794, 16.744], [-5.643, 4.63, 16.797], [-0.665, 4.55, 17.514], [-4.547, 1.856, 17.573], [-3.557, 4.602, 18.446], [-1.644, 1.808, 18.443], [-6.535, 3.223, 19.403], [-6.542, 0.442, 19.39], [-3.569, 1.829, 20.305], [-1.628, 4.602, 20.296], [-0.641, 1.823, 21.178], [-4.553, 4.602, 21.181], [-7.491, 4.598, 22.058], [-5.597, 1.831, 22.039], [-2.557, 3.22, 22.958], [-2.571, 0.438, 22.966], [-7.546, 1.84, 23.934], [-5.54, 4.621, 23.914]]}, "structure_relaxed_in_r2scan": {"lattice_angstrom": [[0.0, 5.545, 0.0], [-7.841, 0.0, 0.0], [-2.554, -1.208, 39.555]], "species": ["Te", "Te", "Nb", "Nb", "Nb", "Nb", "Si", "Nb", "Ge", "Si", "Si", "Ge", "Si", "Ge", "Ge", "Si", "Ge", "Si", "Si", "Si", "Ge", "Ge", "Si", "Si", "Ge", "Ge", "Si", "Si", "Ge", "Ge", "Si", "Si", "Ge", "Ge", "Si", "Si", "Ge", "Ge", "Si", "Si", "Ge", "Ge", "Si", "Si", "Ge", "Ge", "Ge", "Si", "Ge", "Si", "Si", "Ge", "Ge", "Si", "Ge", "Si", "Si", "Ge", "Nb", "Ge", "Si", "Ge", "Si", "Nb", "Nb", "Nb", "Nb", "Nb", "Nb", "Te", "Te", "Nb", "Nb", "Nb", "Nb", "Nb", "Nb", "Te", "Te", "Nb", "Nb", "Nb", "Nb", "Nb", "Nb"], "cartesian_positions_angstrom": [[-2.043, 3.224, -14.882], [-5.953, 0.237, -14.719], [-0.897, 0.584, -13.83], [-7.223, 3.045, -13.606], [-3.632, 4.438, -12.63], [-3.94, 1.735, -13.239], [-1.676, 2.263, -11.93], [-6.075, 0.08, -11.858], [-0.903, 4.512, -11.794], [-5.612, 2.956, -11.629], [-3.854, 5.463, -10.122], [-1.947, 1.4, -9.735], [-0.05, 5.5, -9.748], [-5.82, 1.462, -9.693], [-3.929, 4.226, -7.979], [-1.999, 2.808, -7.828], [-0.0, 4.12, -7.812], [-5.854, 2.799, -7.746], [-3.927, -0.021, -5.927], [-0.021, 0.01, -5.883], [-5.876, 1.358, -5.844], [-1.99, 1.396, -5.888], [-1.96, 2.772, -3.921], [-5.881, 2.772, -3.921], [-3.921, 4.158, -3.921], [0.0, 4.158, -3.921], [0.0, 0.0, -1.96], [-3.921, 0.0, -1.96], [-1.96, 1.386, -1.96], [-5.881, 1.386, -1.96], [-5.881, 2.772, 0.0], [-1.96, 2.772, 0.0], [0.0, 4.158, 0.0], [-3.921, 4.158, 0.0], [-3.921, 0.0, 1.96], [0.0, 0.0, 1.96], [-5.881, 1.386, 1.96], [-1.96, 1.386, 1.96], [-1.96, 2.772, 3.921], [-5.881, 2.772, 3.921], [-3.921, 4.158, 3.921], [0.0, 4.158, 3.921], [0.011, -0.01, 5.915], [-3.922, -0.003, 5.878], [-1.945, 1.382, 5.865], [-5.886, 1.386, 5.892], [-3.933, 4.117, 7.813], [-1.918, 2.795, 7.792], [-7.814, 4.194, 7.935], [-5.908, 2.756, 7.869], [-3.927, 0.079, 9.658], [-1.925, 1.348, 9.672], [-5.879, 1.456, 9.893], [-0.006, 5.499, 10.007], [-3.835, 4.335, 11.642], [-2.102, 2.722, 11.56], [-0.308, 4.165, 12.077], [-6.002, 2.811, 12.118], [-5.985, 0.092, 12.475], [-3.101, 1.672, 13.451], [-2.212, 4.873, 13.585], [-0.362, 1.989, 14.347], [-4.77, 4.734, 14.52], [-7.579, 4.778, 14.64], [-5.419, 1.854, 14.733], [-2.659, 3.366, 15.761], [-2.622, 0.597, 15.846], [-7.422, 1.936, 16.79], [-5.704, 4.718, 16.839], [-0.682, 4.7, 17.551], [-4.611, 1.966, 17.6], [-3.59, 4.718, 18.554], [-1.692, 1.943, 18.533], [-6.57, 3.329, 19.469], [-6.566, 0.546, 19.461], [-3.6, 1.948, 20.345], [-1.664, 4.702, 20.33], [-0.682, 1.938, 21.255], [-4.612, 4.695, 21.268], [-7.51, 4.728, 22.127], [-5.65, 1.901, 22.074], [-2.613, 3.326, 23.012], [-2.596, 0.531, 23.018], [-7.548, 1.86, 24.037], [-5.572, 4.718, 24.018]]}}], "notes_on_the_results": {"notes": ["in 3 of its 4 cells the two crystals have mixed, so the interface isn't abrupt: the barrier there is that of the mixed layer found, and not of the contact's own crystal and face, and the interface energy includes the heat of that reaction, as far as this thin cell and short search let it go", "the search could add or remove atoms at the chemical potentials given, as if from a reservoir, and the interface energy includes what that gained; had the two crystals been their only source, with pure elements left over, the same cells would give 0.70 J/m², or less if those elements reacted in turn"]}, "run_times": ["structure search with the learned potential PET-MAD, 4 runs (85 to 173 atoms): 353 to 1,259 s each on 16 vCPUs (AMD EPYC, Intel Xeon).", "r²SCAN relaxation in our DFT code, 4 runs (85 to 173 atoms): 109 to 497 s each on 16 vCPUs (AMD EPYC, Intel Xeon).", "r²SCAN single point in our DFT code (163 atoms): 598 s on 16 vCPUs (AMD EPYC).", "r²SCAN single point in our DFT code, 2 runs (85 to 125 atoms): 89 to 93 s each on 16 vCPUs (AMD EPYC).", "r²SCAN single point in our DFT code (173 atoms): 130 s on 60 vCPUs (AMD EPYC)."]}